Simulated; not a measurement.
{"material": "Er₅Si₃ on Ga₂AsP(001)", "family": "metallic compounds on III–V and II–VI semiconductors", "design": {"semiconductor": "Ga2AsP", "face": "(001)", "contact": "Er5Si3"}, "name": "Er₅Si₃ on Ga₂AsP(001)", "semiconductor": "Ga2AsP", "semiconductor_face": "(001)", "contact": "Er5Si3", "contact_structure": "Mn₅Si₃ type", "contact_space_group": "P6_3/mcm", "spin": "none, so any magnetic order is left out", "terminating_element": null, "segregated_element": null, "method": "Periodic cells of alternating semiconductor and contact, each with two interfaces and its own orientation of the contact, which takes the strain. The learned potential PET-MAD chose each cell's endings and arrangement. Our DFT code then relaxed all but the semiconductor's middle in r²SCAN (PAW, 480 eV). A barrier joins r²SCAN's Fermi level to the bulk's HSE06 band edges through the electrostatic potential in that middle, with spin–orbit coupling in the valence edge. It and the interface energy are means of the cell's two interfaces. The interface energy is against the bulk semiconductor and the strained contact, whose strain energy is the learned potential's, at the chemical potentials given, which are in the middle of any range that is left free, and against the pure element for any added atoms. That with no reservoir has each cell at the potentials that favour it least, of those that the two crystals allow with the difference between the two mixed elements held as given. A relaxation has settled once its forces are under 0.12 eV/Å and the next step promises under 0.03 eV, or once they are under 0.35 eV/Å and two steps have gained under 0.03 eV.", "check_against_measurements": {"summary": "This method failed its comparison with measurements on such contacts. Against 47 published barriers of cleanly laid contacts on III–V crystals, nearly all pure metals and two on an antimony-covered face, it was 0.30 eV off (root mean square), and 0.19 eV too low on average. The difference between two contacts on one crystal was 0.22 eV off, which is worse than the 0.17 eV of predicting none, though the difference between two semiconductors under one metal did beat that. These compounds, the ordered alloys and interface energies are unchecked. So these values are this method's, and aren't known to be a real contact's.", "properties": {}}, "known_limit": "Where our DFT code holds a lanthanide's 4f shell in the core, it uses pslibrary's PAW files with an added f projector. That projector was set by agreement with VASP, so a repeat in VASP isn't wholly independent.", "notes": ["arsenic's chemical potential is against its layers as r²SCAN relaxed them, which lie much further apart than in grey arsenic", "the 4f electrons of Er are held in the core, as for a trivalent atom", "every interface is clean and at 0 K; the search lets the outer 3 to 4 Å of each crystal mix, which for a reactive metal can take up most or all of the contact, as that may be only 11 Å thick", "the search is short and can miss the lowest arrangement, and the barriers have no image lowering or band bending", "the k-mesh is shifted to leave out the zone's centre, so states at a band's very edge aren't sampled; a negative barrier means that the Fermi level lies in the band, and its size is rough", "VASP supplied the band edges' small steps from the k-mesh to the true extrema, and the spin–orbit shift", "the learned potential was given Y in place of Er", "the two mixed elements' chemical potentials differ as the energies of formation of GaAs and GaP do, or as nearly as the contact allows", "Ga₂AsP is an ordered crystal, which stands for the alloy with equal parts"], "caution": "Some of these results are doubtful; see the notes after them.", "electron_barrier_eV": 0.61, "hole_barrier_eV": 1.2, "hse06_band_gap_eV": 1.81, "interface_energy_J_per_m2": -1.18, "interface_energy_with_no_reservoir_J_per_m2": -0.18, "values_are": "means over the cells", "cells_without_a_result": 0, "barrier_standard_error_eV": 0.14, "barrier_standard_error_is": "from the 0.14 eV by which such a contact's cells usually scatter", "chemical_potentials_against_the_elements_eV": {"Ga": -0.44, "As": -0.44, "P": -0.59, "Er": -0.64, "Si": -1.06}, "cells": [{"contact_face": "(10-10)", "contact_strains_percent": [-5.6, -5.9], "area_angstrom2": 92.7, "formula": "As30Er40Ga54P31Si16", "electron_barrier_eV": 0.61, "hole_barrier_eV": 1.2, "interface_energy_J_per_m2": -1.18, "depth_of_the_deepest_atom_whose_bonding_differs_from_the_bulks_angstrom": 4.1, "k_mesh": [4, 2, 1], "largest_force_eV_per_angstrom": 0.069, "relaxation_settled": true, "thickest_mixed_layer_angstrom": 5.5, "contact_atoms": 56, "contact_atoms_over_3.6_angstrom_from_the_semiconductors": 21, "structure_from_the_learned_potential": {"lattice_angstrom": [[7.861, 0.0, 0.0], [0.0, 11.792, 0.0], [3.162, 3.244, 40.862]], "species": ["Ga", "Si", "Er", "Er", "Si", "Si", "Er", "Si", "Er", "Er", "Er", "Ga", "Er", "Er", "P", "Er", "P", "P", "P", "P", "Er", "P", "Er", "Er", "Er", "Ga", "Ga", "Ga", "Ga", "As", "As", "As", "As", "As", "As", "Ga", "Ga", "Ga", "Ga", "Ga", "Ga", "P", "P", "P", "P", "P", "P", "Ga", "Ga", "Ga", "Ga", "Ga", "Ga", "As", "As", "As", "As", "As", "As", "Ga", "Ga", "Ga", "Ga", "Ga", "Ga", "P", "P", "P", "P", "P", "P", "Ga", "Ga", "Ga", "Ga", "Ga", "Ga", "As", "As", "As", "As", "As", "As", "Ga", "Ga", "Ga", "Ga", "Ga", "Ga", "P", "P", "P", "P", "P", "P", "Ga", "Ga", "Ga", "Ga", "Ga", "Ga", "As", "As", "As", "As", "As", "As", "Ga", "Ga", "Ga", "Ga", "Ga", "Ga", "P", "P", "P", "P", "P", "P", "Ga", "Er", "Ga", "Ga", "Ga", "Ga", "Ga", "As", "Er", "Er", "As", "Er", "As", "As", "P", "Er", "Er", "Er", "As", "As", "Er", "Si", "Er", "Er", "Er", "Si", "Si", "Si", "Er", "Er", "Er", "Er", "Er", "Er", "Er", "Er", "Si", "Si", "Si", "Si", "Si", "Si", "Si", "Si", "Er", "Er", "Er", "Er", "Er", "Er", "Er", "Er"], "cartesian_positions_angstrom": [[6.119, 8.653, -17.141], [7.516, 6.413, -17.071], [4.702, 6.007, -16.946], [0.782, 3.662, -16.782], [7.395, 0.952, -16.526], [5.819, 2.966, -16.564], [4.754, 11.763, -16.489], [2.382, 10.106, -16.032], [1.937, 7.272, -15.513], [1.976, 1.068, -15.066], [7.54, 10.052, -14.906], [4.586, 8.888, -15.241], [3.995, 3.782, -14.222], [6.943, 5.711, -14.337], [1.266, 3.729, -14.036], [6.836, 1.937, -13.776], [4.242, 6.714, -13.978], [4.214, 0.889, -13.489], [0.446, 7.875, -13.229], [0.688, 11.681, -12.918], [2.892, 9.971, -13.036], [6.064, 4.253, -12.252], [1.952, 5.885, -11.984], [2.074, 2.005, -11.74], [6.051, 7.579, -11.398], [4.798, 0.144, -11.196], [4.056, 4.05, -11.098], [0.078, 3.906, -10.874], [7.241, 11.695, -10.942], [3.97, 9.738, -10.225], [3.947, 6.131, -9.798], [7.732, 9.576, -9.904], [0.002, 6.042, -9.694], [4.048, 1.999, -9.674], [0.049, 1.847, -9.55], [1.952, 9.778, -8.547], [5.859, 9.805, -8.397], [1.998, 5.98, -8.258], [5.871, 5.908, -8.256], [2.055, 1.923, -8.177], [5.933, 1.954, -8.151], [5.868, -0.063, -6.962], [5.897, 3.951, -6.932], [5.865, 7.894, -6.958], [1.99, 11.691, -7.008], [1.984, 3.957, -6.97], [1.983, 7.936, -6.978], [0.0, 0.0, -5.61], [0.0, 3.931, -5.61], [0.0, 7.862, -5.61], [3.93, 11.792, -5.61], [3.93, 3.931, -5.61], [3.93, 7.862, -5.61], [0.0, 1.965, -4.171], [0.0, 5.896, -4.171], [0.0, 9.827, -4.171], [3.93, 1.965, -4.171], [3.93, 5.896, -4.171], [3.93, 9.827, -4.171], [5.896, 1.965, -2.731], [5.896, 5.896, -2.731], [5.896, 9.827, -2.731], [1.965, 1.965, -2.731], [1.965, 5.896, -2.731], [1.965, 9.827, -2.731], [5.896, 0.0, -1.39], [5.896, 3.931, -1.39], [5.896, 7.862, -1.39], [1.965, 11.792, -1.39], [1.965, 3.931, -1.39], [1.965, 7.862, -1.39], [0.0, 0.0, -0.048], [0.0, 3.931, -0.048], [0.0, 7.862, -0.048], [3.93, 11.792, -0.048], [3.93, 3.931, -0.048], [3.93, 7.862, -0.048], [0.0, 1.965, 1.39], [0.0, 5.896, 1.39], [0.0, 9.827, 1.39], [3.93, 1.965, 1.39], [3.93, 5.896, 1.39], [3.93, 9.827, 1.39], [5.896, 1.965, 2.83], [5.896, 5.896, 2.83], [5.896, 9.827, 2.83], [1.965, 1.965, 2.83], [1.965, 5.896, 2.83], [1.965, 9.827, 2.83], [5.896, 0.0, 4.172], [5.896, 3.931, 4.172], [5.896, 7.862, 4.172], [1.965, 11.792, 4.172], [1.965, 3.931, 4.172], [1.965, 7.862, 4.172], [0.0, 0.0, 5.513], [0.0, 3.931, 5.513], [0.0, 7.862, 5.513], [3.93, 11.792, 5.513], [3.93, 3.931, 5.513], [3.93, 7.862, 5.513], [0.013, 1.936, 6.972], [0.032, 5.917, 6.946], [0.002, 9.83, 7.062], [3.931, 1.928, 6.94], [3.92, 5.936, 6.925], [3.904, 9.818, 6.973], [5.895, 5.914, 8.298], [5.783, 9.804, 8.436], [1.995, 5.912, 8.395], [5.877, 1.909, 8.401], [2.002, 1.916, 8.421], [2.061, 9.807, 8.506], [5.767, 3.948, 9.585], [2.041, 3.938, 9.675], [5.951, 7.763, 9.871], [5.713, 11.757, 10.017], [1.998, 0.032, 10.038], [2.064, 7.814, 10.043], [7.756, 1.381, 10.44], [7.807, 9.956, 10.535], [7.806, 4.281, 10.692], [0.046, 6.728, 10.947], [3.857, 10.416, 11.089], [3.92, 4.485, 11.022], [4.237, 7.073, 11.469], [7.604, 2.776, 12.664], [1.923, 0.778, 13.133], [2.144, 8.476, 13.024], [3.777, 2.921, 13.121], [5.682, 0.755, 13.276], [7.825, 10.551, 13.234], [0.04, 6.681, 13.467], [3.823, 10.574, 13.588], [5.668, 4.945, 13.576], [5.849, 8.606, 13.687], [1.487, 4.289, 14.214], [3.448, 6.564, 15.172], [1.459, 1.908, 15.873], [7.801, 11.317, 15.982], [6.736, 4.31, 16.238], [4.066, 3.22, 16.214], [3.713, 9.414, 16.293], [0.506, 6.701, 16.309], [5.126, 0.478, 16.345], [5.464, 6.467, 16.598], [6.473, 8.802, 16.577], [0.967, 9.235, 18.364], [1.098, 3.649, 18.112], [2.776, 0.545, 18.061], [3.143, 6.348, 18.35], [5.662, 10.813, 18.859], [5.889, 4.863, 19.148], [6.347, 1.94, 18.661], [6.094, 7.802, 19.225], [3.521, 9.103, 19.332], [3.591, 3.165, 19.375], [0.385, 0.066, 19.561], [0.592, 6.296, 19.356], [7.581, 9.738, 20.933], [7.335, 3.416, 21.25], [4.4, 0.994, 20.53], [4.367, 6.415, 21.151], [1.754, 1.888, 21.325], [1.808, 7.871, 21.45], [2.46, 10.882, 21.256], [2.031, 4.871, 21.498], [5.066, 9.209, 21.992], [4.788, 3.308, 22.396], [6.678, 0.419, 22.211], [6.85, 6.139, 22.392]]}, "structure_relaxed_in_r2scan": {"lattice_angstrom": [[7.861, 0.0, 0.0], [0.0, 11.792, 0.0], [3.134, 3.184, 40.499]], "species": ["Ga", "Si", "Er", "Er", "Si", "Si", "Er", "Si", "Er", "Er", "Er", "Ga", "Er", "Er", "P", "Er", "P", "P", "P", "P", "Er", "P", "Er", "Er", "Er", "Ga", "Ga", "Ga", "Ga", "As", "As", "As", "As", "As", "As", "Ga", "Ga", "Ga", "Ga", "Ga", "Ga", "P", "P", "P", "P", "P", "P", "Ga", "Ga", "Ga", "Ga", "Ga", "Ga", "As", "As", "As", "As", "As", "As", "Ga", "Ga", "Ga", "Ga", "Ga", "Ga", "P", "P", "P", "P", "P", "P", "Ga", "Ga", "Ga", "Ga", "Ga", "Ga", "As", "As", "As", "As", "As", "As", "Ga", "Ga", "Ga", "Ga", "Ga", "Ga", "P", "P", "P", "P", "P", "P", "Ga", "Ga", "Ga", "Ga", "Ga", "Ga", "As", "As", "As", "As", "As", "As", "Ga", "Ga", "Ga", "Ga", "Ga", "Ga", "P", "P", "P", "P", "P", "P", "Ga", "Er", "Ga", "Ga", "Ga", "Ga", "Ga", "As", "Er", "Er", "As", "Er", "As", "As", "P", "Er", "Er", "Er", "As", "As", "Er", "Si", "Er", "Er", "Er", "Si", "Si", "Si", "Er", "Er", "Er", "Er", "Er", "Er", "Er", "Er", "Si", "Si", "Si", "Si", "Si", "Si", "Si", "Si", "Er", "Er", "Er", "Er", "Er", "Er", "Er", "Er"], "cartesian_positions_angstrom": [[6.144, 8.694, -16.993], [7.571, 6.422, -16.963], [4.722, 6.137, -16.776], [0.816, 3.612, -16.659], [7.415, 0.864, -16.436], [5.88, 3.093, -16.447], [4.748, 11.835, -16.361], [2.428, 10.11, -15.889], [1.957, 7.304, -15.414], [1.946, 1.046, -15.035], [7.591, 10.053, -14.866], [4.642, 8.873, -15.039], [3.936, 3.743, -14.283], [6.944, 5.617, -14.332], [1.236, 3.68, -13.958], [6.795, 1.925, -13.811], [4.265, 6.619, -13.896], [4.178, 0.914, -13.424], [0.417, 7.821, -13.204], [0.663, 11.736, -12.878], [2.884, 10.088, -12.987], [6.095, 4.192, -12.236], [1.984, 5.844, -12.002], [2.072, 2.035, -11.733], [6.058, 7.516, -11.462], [4.789, 0.174, -11.16], [4.071, 4.036, -11.135], [0.145, 3.934, -10.874], [7.227, 11.676, -10.914], [3.978, 9.741, -10.186], [3.942, 6.127, -9.81], [7.716, 9.545, -9.898], [-0.016, 6.06, -9.69], [4.04, 2.024, -9.657], [0.038, 1.857, -9.563], [1.946, 9.786, -8.563], [5.851, 9.791, -8.39], [1.987, 5.977, -8.284], [5.862, 5.907, -8.27], [2.042, 1.924, -8.197], [5.936, 1.963, -8.147], [5.873, -0.058, -6.95], [5.895, 3.956, -6.918], [5.861, 7.877, -6.944], [1.986, 11.699, -6.999], [1.981, 3.96, -6.968], [1.985, 7.932, -6.979], [0.0, 0.0, -5.61], [0.0, 3.931, -5.61], [0.0, 7.862, -5.61], [3.93, 11.792, -5.61], [3.93, 3.931, -5.61], [3.93, 7.862, -5.61], [0.0, 1.965, -4.171], [0.0, 5.896, -4.171], [0.0, 9.827, -4.171], [3.93, 1.965, -4.171], [3.93, 5.896, -4.171], [3.93, 9.827, -4.171], [5.896, 1.965, -2.731], [5.896, 5.896, -2.731], [5.896, 9.827, -2.731], [1.965, 1.965, -2.731], [1.965, 5.896, -2.731], [1.965, 9.827, -2.731], [5.896, 0.0, -1.39], [5.896, 3.931, -1.39], [5.896, 7.862, -1.39], [1.965, 11.792, -1.39], [1.965, 3.931, -1.39], [1.965, 7.862, -1.39], [0.0, 0.0, -0.048], [0.0, 3.931, -0.048], [0.0, 7.862, -0.048], [3.93, 11.792, -0.048], [3.93, 3.931, -0.048], [3.93, 7.862, -0.048], [0.0, 1.965, 1.39], [0.0, 5.896, 1.39], [0.0, 9.827, 1.39], [3.93, 1.965, 1.39], [3.93, 5.896, 1.39], [3.93, 9.827, 1.39], [5.896, 1.965, 2.83], [5.896, 5.896, 2.83], [5.896, 9.827, 2.83], [1.965, 1.965, 2.83], [1.965, 5.896, 2.83], [1.965, 9.827, 2.83], [5.896, 0.0, 4.172], [5.896, 3.931, 4.172], [5.896, 7.862, 4.172], [1.965, 11.792, 4.172], [1.965, 3.931, 4.172], [1.965, 7.862, 4.172], [0.0, 0.0, 5.513], [0.0, 3.931, 5.513], [0.0, 7.862, 5.513], [3.93, 11.792, 5.513], [3.93, 3.931, 5.513], [3.93, 7.862, 5.513], [0.002, 1.949, 6.967], [0.044, 5.921, 6.963], [-0.016, 9.841, 7.028], [3.922, 1.93, 6.946], [3.919, 5.937, 6.94], [3.902, 9.829, 6.985], [5.899, 5.941, 8.334], [5.789, 9.838, 8.481], [2.004, 5.97, 8.461], [5.862, 1.902, 8.422], [1.991, 1.928, 8.446], [2.029, 9.818, 8.507], [5.759, 3.944, 9.584], [2.04, 3.958, 9.693], [5.936, 7.761, 9.93], [5.726, 11.8, 10.071], [1.978, 0.093, 10.081], [2.084, 7.837, 10.152], [7.761, 1.415, 10.394], [7.857, 9.943, 10.505], [7.789, 4.254, 10.732], [0.042, 6.707, 10.971], [3.832, 10.206, 11.098], [3.927, 4.44, 11.07], [4.232, 6.995, 11.55], [7.585, 2.737, 12.704], [1.894, 0.723, 13.034], [2.115, 8.448, 13.055], [3.766, 2.864, 13.148], [5.658, 0.681, 13.194], [7.806, 10.5, 13.224], [0.026, 6.645, 13.464], [3.794, 10.569, 13.578], [5.662, 4.919, 13.589], [5.826, 8.555, 13.669], [1.484, 4.266, 14.213], [3.495, 6.598, 15.119], [1.465, 1.87, 15.816], [7.814, 11.283, 15.964], [6.726, 4.312, 16.196], [4.069, 3.214, 16.178], [3.738, 9.491, 16.218], [0.504, 6.686, 16.255], [5.182, 0.465, 16.293], [5.521, 6.422, 16.554], [6.468, 8.782, 16.547], [1.02, 9.204, 18.272], [1.09, 3.638, 18.028], [2.826, 0.561, 17.938], [3.173, 6.313, 18.22], [5.684, 10.777, 18.773], [5.907, 4.852, 19.034], [6.302, 1.928, 18.532], [6.138, 7.767, 19.152], [3.568, 9.037, 19.236], [3.603, 3.187, 19.199], [0.41, 0.088, 19.384], [0.611, 6.292, 19.228], [7.598, 9.74, 20.777], [7.381, 3.39, 21.109], [4.416, 0.899, 20.436], [4.387, 6.425, 20.997], [1.789, 1.899, 21.209], [1.785, 7.842, 21.332], [2.461, 10.84, 21.067], [2.076, 4.861, 21.311], [5.086, 9.216, 21.825], [4.804, 3.295, 22.163], [6.697, 0.41, 22.05], [6.854, 6.098, 22.257]]}}], "notes_on_the_results": {"notes": ["in cell 1 the two interfaces together are rich in the semiconductor's anions, as the search could choose among a face's endings and add atoms; a real contact with fewer to draw on could have another barrier", "in its cell the two crystals have mixed, so the interface isn't abrupt: the barrier there is that of the mixed layer found, and not of the contact's own crystal and face, and the interface energy includes the heat of that reaction, as far as this thin cell and short search let it go", "the search could add or remove atoms at the chemical potentials given, as if from a reservoir, and the interface energy includes what that gained; had the two crystals been their only source, with pure elements left over or the alloy's proportions shifted, the same cells would give −0.18 J/m², or less if those elements reacted in turn", "along (001) this ordered alloy is a stack of pure planes, and the search tried only three of each face's four endings, so which parent compound's layer meets the contact, and a surplus of up to a plane, may come from that limit or from only a slight preference"]}, "run_times": ["structure search with the learned potential PET-MAD (171 atoms): 1,177 s on 16 vCPUs (AMD EPYC).", "r²SCAN relaxation in our DFT code (171 atoms): 332 s on 16 vCPUs (AMD EPYC).", "r²SCAN single point in our DFT code (171 atoms): 550 s on 60 vCPUs (Intel Xeon)."]}